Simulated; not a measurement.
{"formula": "ScPSe4", "space_group": "C2/m", "property": "Bader charges", "method": {"name": "r²SCAN+rVV10, with Bader's analysis of the density", "program": "our DFT code", "known_error": "In our tests on over 100 crystals, our DFT code's and VASP's mean charges of an element differed by 0.01 e in the median, and by about 0.3 e at most, in perchlorates, where our DFT code's match a calculation with all the electrons."}, "notes": ["Sites are numbered by element in the order of the structure's list, and are given only where an element's atoms differ by 0.05 e or more.", "A Bader charge is not an oxidation state: in a salt it's usually smaller, and in an alloy it also counts how the atoms share the space.", "Our own script averages the atoms' charges, and gives any maximum of the density on a bond between two like atoms of a non-metal or metalloid to those atoms."], "caution": "The crystal's structure or ground state is in some doubt; see the notes after the results.", "structure": {"cell": {"a": 11.754, "b": 7.956, "c": 6.62, "beta": 91.26}, "sites": [["Sc", "4g", 0, 0.2467, 0], ["P", "4i", 0.1996, 0, 0.8262], ["Se", "4i", 0.1424, 0, 0.1448], ["Se", "4i", 0.3922, 0, 0.785], ["Se", "8j", 0.1308, 0.2254, 0.6799]], "relaxed_in": "r²SCAN+rVV10", "starting_structure": "a calculated one from the Open Quantum Materials Database"}, "values": {"mean_charges_e": {"Sc": 1.78, "P": 0.51, "Se": -0.57}, "charges_of_unlike_sites_e": {"Se1": -0.59, "Se2": -0.71, "Se3": -0.5}, "mean_basin_volumes_Å3": {"Sc": 10.9, "P": 14.8, "Se": 32.2}}, "ground_state": {"method": "r²SCAN+rVV10", "program": "our DFT code", "energy_above_hull_meV_per_atom": 0, "magnetic_order": "none"}, "notes_on_the_results": {"notes": ["The remaining notes are on the crystal's structure and ground state.", "At its size, the gap in r²SCAN+rVV10 is typically 20 to 40% too narrow, by our tests, and can be under half the real one."]}, "run_times": {"this_property": ["Our DFT code, r²SCAN+rVV10 single point with Bader charges (12 atoms, 144 k-points): 14 s on 16 vCPUs (AMD EPYC)."]}}